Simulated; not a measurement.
{"material": "amorphous In₆₀Zn₃₃Al₇ oxide", "family": "amorphous oxide semiconductors", "design": {"base": "In", "second": "Al", "second_percent": 7, "third": "Zn", "third_percent": 33, "fourth": null, "fourth_percent": 0}, "nominal_atomic_percent": {"Al": 3.0, "In": 25.7, "O": 57.17, "Zn": 14.13}, "method": "One cell of this glass, which learned potentials quenched from the melt and DFT then relaxed. One cell's values scatter about the glass's. Springs kept the hot anions from pairing. So fast a quench leaves more disorder than a real glass has, and the composition may really crystallise or unmix. VASP then calculated the cells in r²SCAN+rVV10 at one k-point, without spin. A cell counts as relaxed if no force is over 0.15 eV/Å. A learned potential proposes how the ions follow a strain or a field, and directions in which it slides are pinned. That can leave one cell's modulus a fifth too high. The moduli are Voigt's averages, an upper bound. Neighbours are counted within 1.32 times the cation's usual distance to its three nearest anions, and their means are over the cations. The mean bond length averages each kind of bond's median. The formation energy is from the elements' crystals and molecules, whose runs had their own cutoff and k-meshes, with no correction. The electrons' responses are plain r²SCAN's. ε∞ is from our DFT code, by perturbation theory on a 3×3×3 mesh, with the cells as VASP had relaxed them. The ions' part of κ is VASP's, with Born charges from a finite field at one k-point. The spectrum is VASP's, of independent electrons on a 3×3×3 mesh, with the empty bands raised by HSE06's shift. Tauc's line is fitted where α is 30,000 to 200,000 per cm, and no gap is given where it ends well below the cells' lowest transitions. The index is at 633 nm, from our DFT code's ε∞, with that spectrum's dispersion.", "check_against_measurements": {"summary": "Against measurements on dense films and bulk glasses of oxides and oxynitrides, this method's mean error, and its root-mean-square error in a change, were: density 1% low and 5% (45 cases); Young's modulus 18% low and 21% (29 cases); index 1% high and 3% (34 cases); dielectric constant κ 3% low and 37% (76 cases); Tauc gap 13% low and 23% (31 cases, and 1 with no value). Over amorphous materials of all sorts, they were 1% high and 2% for 50 bond lengths, and 1% high and 13% for 53 coordination numbers. No formation energy or thermal conductivity was compared. Those cases had ε∞ from VASP's finite field at one k-point, so the index and κ with our DFT code's ε∞ haven't been compared with measurements.", "properties": {"density": {"bar": "met", "least_change_taken_as_resolved": "12%"}, "Young's modulus": {"bar": "missed, with an error in a change of 21% (23% among films), against a bar of 11% and 64% for predicting no change", "least_change_taken_as_resolved": "26%"}, "refractive index": {"bar": "missed, with an error in a change of 4.1% among films, against a bar of 3.5% and 19% for predicting no change", "least_change_taken_as_resolved": "7%"}, "dielectric constant κ": {"bar": "missed, with an error in a change of 37% (45% among films), against a bar of 15% and 90% for predicting no change", "least_change_taken_as_resolved": "57%"}, "mean bond length": {"bar": "missed, with an error in a change of 2.7% among films, against a bar of 2% and 22% for predicting no change", "least_change_taken_as_resolved": "4%"}, "mean coordination number": {"bar": "missed, with an error in a change of 13% (15% among films), against a bar of 10% and 69% for predicting no change", "least_change_taken_as_resolved": "17%"}}}, "atoms_in_the_cell": {"Al": 3, "In": 25, "O": 56, "Zn": 14}, "density_g_per_cm3": 6.2, "youngs_modulus_gpa": 95.422, "mean_coordination": 4.976, "mean_bond_length_angstrom": 2.084, "formation_energy_ev_per_atom": -1.798, "static_dielectric_constant": 14.427, "refractive_index": 2.147, "bulk_modulus_gpa": 107.312, "shear_modulus_gpa": 35.294, "electronic_dielectric_constant": 4.319, "hse06_gap_between_levels_at_gamma_ev": 2.159, "failures": [], "structure_from_the_learned_potential": {"cubic_cell_side_angstrom": 10.866, "positions_angstrom": {"Al": [[10.12, 1.247, 3.028], [8.829, 6.004, 2.116], [8.83, 4.256, 7.222]], "In": [[2.175, 10.64, 8.884], [9.645, 6.812, 5.299], [8.131, 0.392, 8.236], [3.774, 4.882, 9.041], [4.631, 9.86, 4.009], [7.203, 8.429, 6.542], [2.151, 1.627, 3.838], [0.623, 4.469, 4.244], [2.751, 4.644, 1.55], [6.073, 5.138, 6.373], [7.599, 6.092, 9.473], [5.835, 4.294, 1.123], [10.445, 8.636, 8.75], [1.698, 7.626, 3.452], [0.062, 3.268, 8.943], [6.14, 6.794, 3.429], [2.92, 2.762, 6.776], [4.938, 7.774, 8.922], [10.109, 0.79, 10.831], [5.084, 2.299, 3.561], [5.12, 10.753, 7.608], [5.267, 0.776, 0.085], [2.077, 10.226, 1.308], [7.788, 8.84, 0.065], [10.806, 9.802, 5.729]], "O": [[2.45, 8.163, 1.528], [10.215, 3.278, 6.988], [9.341, 0.284, 6.467], [6.456, 4.496, 10.067], [3.231, 0.094, 2.902], [9.396, 8.273, 6.834], [0.396, 2.804, 2.905], [6.197, 1.255, 9.176], [0.904, 1.424, 9.577], [0.971, 3.828, 0.094], [1.437, 2.938, 5.381], [8.514, 7.711, 1.828], [3.397, 1.11, 7.904], [7.755, 7.83, 4.586], [6.48, 6.724, 7.766], [9.07, 7.48, 9.909], [3.642, 6.644, 10.331], [0.387, 0.582, 4.458], [8.31, 5.285, 5.901], [9.128, 1.9, 1.524], [1.171, 9.425, 10.291], [0.984, 9.581, 7.485], [6.237, 7.446, 10.588], [4.054, 9.584, 9.035], [4.598, 5.679, 2.021], [4.625, 3.875, 7.347], [8.842, 10.777, 3.327], [10.674, 8.379, 4.134], [9.473, 5.149, 0.764], [6.739, 0.804, 6.574], [9.004, 2.295, 4.302], [3.51, 6.649, 7.629], [5.98, 2.264, 1.547], [3.295, 3.055, 2.763], [3.219, 0.656, 0.051], [6.821, 10.484, 0.77], [3.807, 3.722, 10.792], [6.261, 3.568, 4.793], [2.884, 8.644, 4.725], [6.855, 9.472, 8.309], [0.814, 6.837, 9.11], [5.105, 6.395, 5.123], [1.524, 5.691, 2.798], [1.936, 4.152, 8.179], [9.325, 4.985, 8.752], [7.266, 5.21, 2.538], [9.208, 10.127, 9.757], [0.732, 6.045, 5.699], [0.305, 0.316, 1.716], [9.657, 5.44, 3.588], [7.255, 3.586, 7.507], [5.218, 9.221, 6.021], [5.305, 8.454, 2.583], [9.038, 2.066, 9.39], [3.965, 1.676, 5.242], [6.179, 0.497, 3.729]], "Zn": [[10.377, 1.893, 5.741], [3.871, 7.626, 5.989], [7.46, 0.822, 2.139], [10.42, 5.927, 10.202], [2.336, 2.363, 10.67], [5.916, 2.483, 6.469], [7.245, 2.901, 9.362], [8.872, 8.92, 3.25], [7.855, 0.717, 4.941], [4.488, 7.469, 1.121], [2.012, 7.677, 10.435], [8.113, 4.011, 4.178], [1.552, 6.042, 7.434], [10.32, 3.511, 1.34]]}}, "structure_relaxed_by_dft": {"cubic_cell_side_angstrom": 10.845, "positions_angstrom": {"Al": [[10.106, 1.246, 3.026], [8.804, 6.001, 2.101], [8.805, 4.233, 7.197]], "In": [[2.171, 10.617, 8.887], [9.625, 6.803, 5.289], [8.12, 0.402, 8.219], [3.799, 4.853, 9.034], [4.626, 9.847, 4.022], [7.199, 8.416, 6.546], [2.149, 1.636, 3.819], [0.618, 4.459, 4.242], [2.747, 4.65, 1.536], [6.06, 5.118, 6.351], [7.591, 6.074, 9.462], [5.827, 4.293, 1.113], [10.43, 8.618, 8.739], [1.697, 7.601, 3.468], [0.062, 3.271, 8.923], [6.116, 6.778, 3.424], [2.919, 2.762, 6.775], [4.931, 7.754, 8.911], [10.079, 0.801, 10.808], [5.08, 2.296, 3.526], [5.112, 10.732, 7.616], [5.24, 0.777, 0.097], [2.066, 10.194, 1.321], [7.771, 8.832, 0.047], [10.806, 9.782, 5.716]], "O": [[2.447, 8.136, 1.539], [10.214, 3.287, 6.961], [9.34, 0.279, 6.461], [6.383, 4.505, 10.01], [3.235, 0.099, 2.903], [9.386, 8.257, 6.829], [0.397, 2.802, 2.899], [6.16, 1.245, 9.162], [0.894, 1.426, 9.558], [0.958, 3.855, 0.088], [1.461, 2.937, 5.365], [8.496, 7.705, 1.811], [3.379, 1.093, 7.88], [7.73, 7.817, 4.583], [6.474, 6.706, 7.748], [9.055, 7.466, 9.889], [3.633, 6.606, 10.319], [0.403, 0.579, 4.447], [8.296, 5.275, 5.881], [9.108, 1.897, 1.526], [1.154, 9.402, 10.286], [0.993, 9.571, 7.477], [6.223, 7.425, 10.581], [4.047, 9.564, 9.052], [4.591, 5.673, 2.025], [4.619, 3.872, 7.331], [8.835, 10.756, 3.334], [10.652, 8.364, 4.125], [9.413, 5.136, 0.739], [6.734, 0.776, 6.565], [8.997, 2.293, 4.298], [3.513, 6.631, 7.625], [5.982, 2.264, 1.528], [3.293, 3.048, 2.741], [3.196, 0.647, 0.06], [6.802, 10.466, 0.766], [3.801, 3.692, 10.779], [6.247, 3.576, 4.746], [2.867, 8.648, 4.733], [6.847, 9.447, 8.324], [0.816, 6.824, 9.087], [5.069, 6.369, 5.107], [1.534, 5.674, 2.805], [1.94, 4.138, 8.178], [9.298, 4.967, 8.728], [7.251, 5.201, 2.522], [9.193, 10.115, 9.734], [0.744, 6.045, 5.677], [0.301, 0.32, 1.712], [9.646, 5.442, 3.568], [7.237, 3.539, 7.454], [5.21, 9.202, 6.032], [5.289, 8.451, 2.589], [9.007, 2.076, 9.367], [4.012, 1.695, 5.257], [6.17, 0.497, 3.721]], "Zn": [[10.369, 1.881, 5.739], [3.857, 7.614, 5.989], [7.449, 0.821, 2.139], [10.412, 5.908, 10.183], [2.319, 2.364, 10.654], [5.868, 2.442, 6.385], [7.189, 2.899, 9.318], [8.858, 8.902, 3.238], [7.843, 0.705, 4.936], [4.481, 7.464, 1.118], [2.014, 7.656, 10.42], [8.105, 4.005, 4.147], [1.565, 6.024, 7.42], [10.288, 3.517, 1.341]]}}, "run_times": ["r²SCAN response to a field in our DFT code, 4 runs (98 to 103 atoms): 26 to 28 s each on one H100."]}